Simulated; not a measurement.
{"formula": "V3Ru2Rh", "space_group": "P4/mmm", "property": "magnetic ordering temperature, exchange couplings and magnons", "method": {"name": "r²SCAN linear response, with a classical Monte Carlo", "program": "The DFT code and UppASD 6.0.2"}, "notes": ["The spins are turned slightly, with all the electrons free to relax, and the energy is mapped on E = −Σ J e·e over pairs of unit vectors, so a positive J favours parallel spins.", "The Curie–Weiss temperature is much rougher than an ordering temperature, and can have the wrong sign where couplings compete.", "A coupling's neighbours are the number of such pairs that an atom of its first site has, on average.", "An element's sites are numbered as they come in the structure.", "The remaining notes are on the crystal's structure and ground state.", "r²SCAN can give a metal moments that are too large, or that the real one lacks, and can choose the wrong order."], "caution": "Some of these results are doubtful; see the notes after them.", "structure": {"cell": {"a": 3.011, "c": 9.007}, "sites": [["V", "1a", 0, 0, 0], ["V", "2g", 0, 0, 0.3293], ["Ru", "2h", 0.5, 0.5, 0.1641], ["Rh", "1d", 0.5, 0.5, 0.5]], "relaxed_in": "r²SCAN", "starting_structure": "a calculated one from the Alexandria database"}, "values": {"curie_temperature_K": 595, "mean_field_temperature_K": 713, "curie_weiss_temperature_K": 713, "model_keeps_the_order": true, "magnon_bandwidth_meV": 636, "spin_wave_stiffness_meV_Å2": 1140, "exchange_stiffness_pJ_per_m": 20, "mean_spins_with_what_they_induce_μB": {"V1": 0.66, "V2": 1.44}, "chief_couplings": [{"pair": "V1–V2", "distance_Å": 2.97, "neighbours": 2, "J_meV": 17.2}, {"pair": "V1–V2", "distance_Å": 5.19, "neighbours": 8, "J_meV": 4.8}, {"pair": "V1–V1", "distance_Å": 3.01, "neighbours": 4, "J_meV": 10.6}, {"pair": "V2–V2", "distance_Å": 3.01, "neighbours": 4, "J_meV": 25.4}, {"pair": "V2–V2", "distance_Å": 3.07, "neighbours": 1, "J_meV": 28.2}, {"pair": "V2–V2", "distance_Å": 5.25, "neighbours": 4, "J_meV": 9.2}]}, "ground_state": {"method": "r²SCAN", "program": "dft", "energy_above_hull_meV_per_atom": 64, "magnetic_order": "ferromagnetic"}, "notes_on_the_results": {"notes": ["In this calculation it is a metal. The moments on Ru (0.17 μB) and Rh (0.44 μB) count as induced, and not as spins. Induced moments are by Hirshfeld's partitioning.", "All of one atom's couplings add up to: V1 +98.6, V2 +204 meV. The model fades them out between 12 and 24 Å, and each sum is of the faded ones, though the chief couplings are given whole.", "In the model this order is stable against every small turn, so no spiral, canting or other order lies lower.", "Pairs with the small moments of V1 carry 40% of the couplings. Such moments change their size as they turn, which the model leaves out, so the temperatures are rough. Couplings that oppose this order cancel 31% of those that favour it. The Monte Carlo's figure is sensitive to errors in that share.", "The magnons are from linear spin-wave theory without anisotropy. The higher magnons would be broadened by the electrons' spin flips.", "The response is on a k-mesh of 1,024 points, with a smearing of 0.1 eV.", "A metal's distant couplings converge slowly. In our test on 142 metals of up to 16 atoms, by the force theorem, a k-mesh 1.5 times as fine, with the couplings faded out by 36 Å, changed the mean-field temperature by a median 1%. It changed those stiffnesses and magnon speeds that we would give as values by a median 3%, and one in ten by over 14%, and it reversed the order's stability against small turns in 9 of the metals."]}, "run_times": {"this_property": ["r²SCAN single point (6 atoms, 243 k-points, spin-polarised, light settings): 9 s on 4 vCPUs (Intel Xeon).", "r²SCAN single point with exchange couplings (6 atoms, 1,024 k-points, spin-polarised): 7.5 min on 8 vCPUs (Intel Xeon).", "UppASD, classical Heisenberg Monte Carlo temperature scan with the model's ground state and spin waves (3 spins and 3,154 couplings per cell, supercells of some thousands of spins): 6.0 min on 4 vCPUs (Intel Xeon).", "Together these used 84 vCPU-minutes."]}}